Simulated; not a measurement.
{"formula": "InAl3As4", "space_group": "P-43m", "property": "a dopant's or impurity's charge states, levels and formation energy", "of": {"defect": "Cl on As's site"}, "series": ["Guests on As's site in InAl3As4 (P-43m)", "Cl on As's site in different crystals"], "results": {"r²SCAN": {"method": {"name": "r²SCAN supercell at one k-point, searched from several starting structures in PBEsol, corrected for its size, and set against HSE06's band edges, with the energies of the states that are stable or nearly so from a larger supercell of 96 atoms", "program": "VASP 6.6.1 for the supercells and the alignment of the band edges, and our DFT code for the host's permittivities, gap in HSE06 and competing phases, with our own scripts for the search, the relaxations and the size correction", "known_error": "As it's run here, against 16 measured levels of s and p elements on a site (12 in Si or Ge), this method was 0.09 eV off on average, or 7% of the gap (34% at worst), where guessing mid-gap is 31% off. That passed our mark. It gave no value for 2 more. The tests of the method as it's run here weren't blind: the calculation, and our rules for which values count, were refined after results on those cases had been seen, though nothing was fitted to them. Formation energies were checked only for 8 interstitial 3d metals in Si, and were 0.43 eV (16%) from measured ones on average, and mostly too low.", "formation_energies": "They are VASP's, all lowered by 0.06 eV, which is our DFT code's difference from it on single points at a charge of +2, each with its own elements. That is because VASP's PAW files here are lighter."}, "values": {"host_band_gap_in_HSE06_eV": 2.15, "stable_charges": [2, 0], "transition_levels": [{"charges": "+2/0", "above_valence_band_eV": 1.22, "below_conduction_band_eV": 0.93}], "formation_energy_with_fermi_level_at_valence_band_top_eV": {"+2": 0.25, "0": 2.7, "-1": 4.98, "-2": 7.34}, "formation_energy_with_fermi_level_in_mid_gap_eV": 2.4, "growth_for_these_energies": {"favours_the_defect": "most", "chemical_potentials_from_elements_at_0_K_eV": {"Cl": -2.24, "As": -0.78}, "in_equilibrium_with": ["the phases into which the crystal would decompose, in its place", "elemental In", "solid InAs from the Materials Project", "solid AlAs from the Materials Project", "solid InAlCl₄ from the Materials Project"]}}, "bader_charges": {"method": "Bader's partition of r²SCAN's density in our DFT code, on VASP's structures and spins, in units of e. They are usually much smaller than formal charges.", "by_the_cell's_charge": {"+2": {"guest": -0.87, "atom_that_it_replaces": -1.78, "nearest_neighbours": [{"element": "In", "count": 1, "mean_charge": 0.89, "in_the_perfect_crystal": 0.83}, {"element": "Al", "count": 3, "mean_charge": 2.09, "in_the_perfect_crystal": 2.09}]}, "0": {"guest": -0.94, "atom_that_it_replaces": -1.78, "nearest_neighbours": [{"element": "In", "count": 1, "mean_charge": 0.52, "in_the_perfect_crystal": 0.83}, {"element": "Al", "count": 2, "mean_charge": 2.14, "in_the_perfect_crystal": 2.09}]}}}, "second_code": {"method": "Our DFT code repeated the stable states in r²SCAN as single points on VASP's structures and spins, with its own PAW files and its own energies of the elements. It then searched each for a lower electronic state, with the spin free and the atoms held. The structures, the band edges, any change in a larger supercell and any hydrogen-like estimate are taken from the first calculation, so those aren't checked.", "levels_above_valence_band": {"(+2/0)": {"VASP_eV": 1.22, "difference_as_percent_of_the_gap": 0.5}}, "formation_energy_from_the_elements_in_mid_gap": {"VASP_eV": 1.0, "dft_eV": 0.94, "difference_as_percent": -6.2}, "search_by_charge": {"+2": "It found no state more than 0.05 eV lower.", "0": "It found no state more than 0.05 eV lower."}}, "g0w0": {"method": "Our DFT code ran G₀W₀ from r²SCAN, without spin–orbit coupling, on the host's own cell, with a k-mesh of 3×3×3, and on the defect's closed shells, with the supercell's 48 sites and one k-point. A closed shell's quasiparticle gives the level with the atoms held, and our own code corrects that for the cell's size, taking its charge as a point. VASP's energy of the relaxation that follows is added where an electron leaves, and subtracted where one arrives. A level that takes several electrons at once is the mean of its steps. These levels weren't converged in the cell's size or checked against measurements, and a d or f level can depend strongly on the functional from which G₀W₀ starts.", "host's_gap_eV": 2.34, "levels": {"(+2/0)": {"r²SCAN's_level_as_percent_of_HSE06's_gap": 57, "G₀W₀'s_level_above_its_valence_band_eV": 1.27, "as_percent_of_its_gap": 54, "steps": [{"from_charge": 2, "to_charge": 1, "G₀W₀'s_level_with_the_atoms_held_eV": 1.87, "r²SCAN's_relaxation_energy_eV": 0.25, "change_in_a_larger_supercell_eV": 0.01}, {"from_charge": 0, "to_charge": 1, "G₀W₀'s_level_with_the_atoms_held_eV": 0.11, "r²SCAN's_relaxation_energy_eV": 0.77, "change_in_a_larger_supercell_eV": 0.04}]}}}}, "HSE06": {"method": {"name": "HSE06 supercell at one k-point, with the atoms relaxed from where r²SCAN left them after a search in PBEsol, and corrected for its size, with r²SCAN's changes of energy in a larger supercell of 96 atoms", "program": "Our DFT code, after the semilocal runs in VASP 6.6.1, with our own scripts for the search, the relaxations and the size correction", "known_error": "As it's run here, against 18 measured levels of s and p elements on a site (13 in Si or Ge), this method was 0.08 eV off on average, or 9% of the gap (36% at worst), and mostly too high, where guessing mid-gap is 32% off. That passed our mark. The tests of the method as it's run here weren't blind: the calculation, and our rules for which values count, were refined after results on those cases had been seen, though nothing was fitted to them."}, "values": {"host_band_gap_eV": 2.15, "stable_charges": [2, 0], "transition_levels": [{"charges": "+2/0", "above_valence_band_eV": 1.24, "below_conduction_band_eV": 0.92}]}}, "DD-RSH-CAM": {"method": {"name": "DD-RSH-CAM supercell at one k-point, with the atoms relaxed from where r²SCAN left them after a search in PBEsol, and corrected for its size, with r²SCAN's changes of energy in a larger supercell of 96 atoms", "program": "Our DFT code, after the semilocal runs in VASP 6.6.1, with our own scripts for the search, the relaxations and the size correction", "known_error": "As it's run here, against 16 measured levels of s and p elements on a site (13 in Si or Ge), this method was 0.10 eV off on average, or 10% of the gap (42% at worst), and mostly too high, where guessing mid-gap is 31% off. That passed our mark. It gave no value for 2 more. The tests of the method as it's run here weren't blind: the calculation, and our rules for which values count, were refined after results on those cases had been seen, though nothing was fitted to them."}, "values": {"host_band_gap_eV": 2.26, "stable_charges": [2, 0], "transition_levels": [{"charges": "+2/0", "above_valence_band_eV": 1.27, "below_conduction_band_eV": 0.99}]}}}, "formation_energy_from_the_elements_in_mid_gap": {"about": "The guest comes from its element at 0 K, and any atom that it replaces returns to its own, so no compound limits their chemical potentials. The Fermi level is in the middle of HSE06's gap, and each method has its own lowest charge there. The elements have r²SCAN's structures and magnetic orders in each method, but for weak moments and moves worth under 0.05 eV, and any change that r²SCAN found in a larger supercell is added in each. Unless it's noted otherwise, the r²SCAN and rev-vdW-DF2 values are VASP's, shifted by our DFT code's difference from it on single points in r²SCAN. The HSE06 value comes from the same code and supercells as its levels, with no dispersion forces. The rev-vdW-DF2 value comes from single points in VASP on r²SCAN's structures and spins, at each charge within 0.5 eV of the lowest in r²SCAN. HSE06's and rev-vdW-DF2's formation energies haven't been checked against measurements.", "r²SCAN": {"program": "VASP, shifted towards our DFT code", "charge": 2, "energy_eV": 0.94}, "HSE06": {"program": "our DFT code", "charge": 2, "energy_eV": 1.08, "by_charge_with_fermi_level_at_valence_band_top_eV": {"+2": -1.07, "0": 1.41}}, "rev-vdW-DF2": {"program": "VASP, shifted towards our DFT code", "charge": 2, "energy_eV": 0.77}, "agreement": {"on_the_sign": "they agree", "spread_eV": 0.31, "spread_as_percent_of_the_mean_size": 33}}, "explaining_quantities": {"about": "These are for the first supercell, and the charges that came out stable, except those whose energy is only an estimate. Each functional relaxes from the last one's structure, and stops once it's predicted to gain under 8 meV more (16 in r²SCAN, after its first step), so distances may be a few hundredths of an Å off its own minimum, or still the last one's. One k-point can split bonds that should be equal, by as much as 6% for a soft centre in a narrow gap, and so a splitting of that size doesn't show a real distortion. A guest's move off its site may be false too. Orbitals are Kohn–Sham ones at the supercell's one k-point, which misses the band edges, and count from that functional's own valence-band top with no correction for the cell's charge, so they aren't transition levels. The nearest atoms needn't all be bonded.", "host_band_edges_on_r²SCAN's_structure_with_the_mean_potentials_aligned": {"r²SCAN": {"valence_band_top_eV": 0.0, "conduction_band_bottom_eV": 1.87}, "HSE06": {"valence_band_top_eV": -0.21, "conduction_band_bottom_eV": 1.94}}, "host_static_permittivity_in_r²SCAN_principal_values": [11.2, 11.2, 11.2], "r²SCAN": {"moments_and_shares": "within VASP's atomic spheres", "nearest_atoms_of_the_replaced_atom_Å": {"Al": [2.47, 2.47, 2.47], "In": [2.61]}, "by_charge": {"+2": {"nearest_atoms_Å": {"Al": [2.56, 2.59, 2.99], "In": [2.93]}, "guest_off_its_site_Å": 0.16, "the_cell's_moment_μB": 0, "highest_filled_orbital": {"eV": -0.58, "percent_on_the_guest": 0}, "lowest_empty_orbital": {"eV": 1.87, "percent_on_the_guest": 8}}, "0": {"nearest_atoms_Å": {"Al": [2.34, 2.36, 3.37], "In": [2.97]}, "guest_off_its_site_Å": 1.08, "largest_move_of_a_host_atom_Å": 0.84, "the_cell's_moment_μB": 0, "highest_filled_orbital": {"eV": 0.11, "percent_on_the_guest": 8}, "lowest_empty_orbital": {"eV": 2.11, "percent_on_the_guest": 2}}}}, "HSE06": {"moments_and_shares": "Hirshfeld's and Voronoi's, in our DFT code", "nearest_atoms_of_the_replaced_atom_Å": {"Al": [2.47, 2.47, 2.47], "In": [2.6]}, "by_charge": {"+2": {"nearest_atoms_Å": {"Al": [2.56, 2.59, 2.99], "In": [2.95]}, "guest_off_its_site_Å": 0.16, "largest_move_of_a_host_atom_Å": 0.38, "the_cell's_moment_μB": 0, "highest_filled_orbital": {"eV": -0.62, "percent_on_the_guest": 0}, "lowest_empty_orbital": {"eV": 2.21, "percent_on_the_guest": 7}}, "0": {"nearest_atoms_Å": {"Al": [2.34, 2.36, 3.36], "In": [2.98]}, "guest_off_its_site_Å": 1.08, "largest_move_of_a_host_atom_Å": 0.86, "the_cell's_moment_μB": 0, "highest_filled_orbital": {"eV": 0.04, "percent_on_the_guest": 6}, "lowest_empty_orbital": {"eV": 2.43, "percent_on_the_guest": 3}}}}, "DD-RSH-CAM": {"moments_and_shares": "Hirshfeld's and Voronoi's, in our DFT code", "nearest_atoms_of_the_replaced_atom_Å": {"Al": [2.47, 2.47, 2.47], "In": [2.61]}, "by_charge": {"+2": {"nearest_atoms_Å": {"Al": [2.55, 2.58, 2.98], "In": [2.93]}, "guest_off_its_site_Å": 0.16, "the_cell's_moment_μB": 0, "highest_filled_orbital": {"eV": -0.62, "percent_on_the_guest": 0}, "lowest_empty_orbital": {"eV": 2.29, "percent_on_the_guest": 7}}, "0": {"nearest_atoms_Å": {"Al": [2.33, 2.35, 3.36], "In": [2.96]}, "guest_off_its_site_Å": 1.08, "largest_move_of_a_host_atom_Å": 0.85, "the_cell's_moment_μB": 0, "highest_filled_orbital": {"eV": 0.06, "percent_on_the_guest": 6}, "lowest_empty_orbital": {"eV": 2.56, "percent_on_the_guest": 3}}}}}, "structure": {"host": {"relaxed_in": "r²SCAN", "relaxed_by": "our DFT code", "cell": {"a": 5.781}, "sites": [["In", "1a", 0, 0, 0], ["Al", "3c", 0, 0.5, 0.5], ["As", "4e", 0.2605, 0.2605, 0.2605]], "starting_structure": "an ordered model of a disordered alloy, made by putting other elements into a structure from the Materials Project or the Crystallography Open Database and relaxing it with the learned potential PET-OMat"}, "defect_in_r²SCAN": {"supercell_vectors_Å": [[-5.781, -5.781, 5.781], [-5.781, 5.781, 5.781], [-5.781, 0.0, -11.561]], "the_16_nearest_atoms_from_the_guest_by_charge_Å": {"+2": [["Al", 1.52, 1.36, -1.55], ["Al", -1.58, 1.36, 1.53], ["In", -1.64, -1.82, -1.62], ["Al", 1.65, -1.86, 1.65], ["As", 0.07, 2.61, 2.81], ["As", 2.81, 2.62, 0.08], ["As", 0.02, 2.64, -2.96], ["As", -2.98, 2.65, 0.03], ["As", 2.82, -0.12, 2.83], ["As", 2.82, -0.16, -2.95], ["As", -2.96, -0.17, 2.83], ["As", -2.98, -0.1, -2.96], ["As", 0.02, -3.17, 2.86], ["As", 2.86, -3.18, 0.02], ["As", 0.09, -3.16, -2.96], ["As", -2.98, -3.16, 0.1]], "0": [["Al", 1.67, 0.71, -1.47], ["Al", -1.48, 0.7, 1.7], ["In", -0.75, -2.77, -0.74], ["Al", 1.3, -2.82, 1.31], ["As", -2.93, 1.89, 0.18], ["As", 0.16, 1.87, -2.95], ["As", 3.01, 1.86, 0.2], ["As", 0.2, 1.83, 3.03], ["In", -1.32, 3.3, -1.34], ["As", -2.57, -1.18, -2.55], ["Al", 1.57, 3.31, 1.59], ["As", 2.75, -1.13, 2.76], ["As", 2.82, -1.05, -2.74], ["As", -2.7, -1.06, 2.89], ["Al", -4.14, 0.32, -1.33], ["Al", -1.36, 0.3, -4.15]]}}}, "notes": {"on all the methods": ["Charges from +2 to −2 were calculated, in a supercell of 48 atoms whose images lie 10.0 Å apart. There, at one mean-value k-point, away from Γ, VASP relaxed 84 defect structures with PBEsol, and then, with r²SCAN, the best at each charge that the defect held. A relaxation stops, often at its first step in the second functional, once it is predicted to gain under 4 meV more in the first or 8 meV in the second (16 after its first step), and that gain is counted. One that runs out of steps may have up to 50 meV left. The size correction (after Kumagai and Oba) uses a static permittivity of 11.2. Of the structures in PBEsol, 52 began from random distortions, at charges of +2, +1, 0, −1 and −2, and five of these came to no usable end. Where PBEsol left other forms near the best there, the lowest few were relaxed in r²SCAN too. Last, seven in PBEsol began from the best structure of a nearby charge. That stage found no clearly lower state that is counted. Since the first supercell's size can decide between close structures, one more of them, at a charge of 0, was relaxed in r²SCAN in a larger one too. No clearly lower state came of that.", "Only the nearest neighbours are listed, so longer bonds may be left out.", "Every value leaves out spin–orbit coupling, which in r²SCAN narrows the host's gap by 0.10 eV (5%).", "The host was relaxed with its symmetry kept. On a coarser k-mesh that both codes took, VASP's gap with the supercell's PAW files differs from our DFT code's in HSE06 by +0.001 eV (+0.0%), and in DD-RSH-CAM by +0.015 eV (+0.7%).", "DD-RSH-CAM's share of exact exchange comes from the electronic permittivity in r²SCAN, and wasn't made self-consistent. Fitted to the screening in the random-phase approximation on r²SCAN's bands, its inverse range is 1.19 Å⁻¹.", "The search can still miss a lower structure. In 91 settled defects of a random sample, twelve further random starting structures at each charge that they held lowered the least energy at some Fermi level by over 0.1 eV in 11, in r²SCAN's first supercell. The median of those falls was 0.4 eV (17% of the gap), and the largest 1.9 eV. Counting unstable charges too, 27 of 424 states fell by over 0.1 eV. This record's values include no such further random structures.", "To scale any error here, 0.1 eV is 4.6% of this crystal's gap in HSE06. The tests and other runs of ours that the methods' notes cite mostly used earlier builds of the programs."], "on r²SCAN": ["Aligned by the mean electrostatic potential, HSE06's valence-band top lies 0.21 eV below r²SCAN's, and its conduction-band bottom 0.07 eV above r²SCAN's, whose gap is 1.87 eV with the supercell's settings. Unless it is said below, a deep level stays put while those edges move, so its depth changes by that edge's shift.", "With r²SCAN, VASP also relaxed the states that are stable or nearly so in a larger supercell, of 96 atoms whose images lie 14.2 Å apart, and corrected them likewise. That changed their energies by 0.00 eV at +2, +0.01 eV at +1, −0.07 eV at +1 with the electron trapped, +0.05 eV at 0, −0.04 eV at −1 and +0.21 eV at −2. The results include those changes, while the structures and the relaxation that follows a capture are the first cell's. Any other charge takes the change of the nearest one that was repeated without a trapped carrier. Counting from the valence-band top, the first cell alone gave (+2/0) at 1.20 eV.", "The level (+2/0) takes more than one electron at once (negative U), and there the charge +1 lies 0.16 eV higher with its electron self-trapped (and its self-interaction taken out). No negative state was found to be stable in the gap (though the crossing (0/−1) lies only 0.13 eV inside the conduction band).", "At a charge of +2, it has 3 Al at 2.56 to 2.99 Å and 1 In at 2.93 Å, where As had 3 Al at 2.47 Å and 1 In at 2.61 Å. At a charge of 0, it has 2 Al at 2.35 Å and 1 In at 2.97 Å, where As had 3 Al at 2.47 Å and 1 In at 2.61 Å (of which 1 Al is now 3.37 Å away), and lies 1.1 Å off the site, and one In atom has moved 0.8 Å off its site.", "At a charge of −2 it or the atoms near it can rearrange, but the best such structure that was found misses being stable by 0.34 eV where it comes nearest: it has 1 Al at 2.14 Å and 1 In at 2.81 Å, where As had 3 Al at 2.47 Å and 1 In at 2.61 Å (of which 2 Al are now 2.93 to 3.01 Å away), and lies 1.2 Å off the site, and one In atom has moved 1.2 Å towards the defect's site.", "These energies put the crystal 11 meV per atom above its competing phases of other formulas, which is within the functional's error, so it is taken as level with them, which narrows the chemical potentials' range or fixes them.", "The following capture's numbers are only for information, and aren't settled, since one of its two states is never stable. At a charge of +1 the defect can capture a hole from the valence-band top, which frees 1.39 eV. The atoms then move, by 4.9 amu^½ Å in mass-weighted distance, and give 0.51 eV to phonons, so the emission peaks at 0.87 eV. Of that relaxation, 0.05 eV is the correction for the cell's size, mostly for the ions' polarisation beyond it. The motion and its forces are only those within the cell. By the forces that set off that motion, the phonons' mean energy is 21 meV, and so the Huang–Rhys factor is 25. That makes the band 0.24 eV wide at half its height in the cold, and 0.39 eV at 300 K. The two states' parabolas cross 0.37 eV up, which is the classical barrier to capture without light. Any error in HSE06's gap passes into these energies. This capture is at the level (+2/+1), 1.39 eV above the valence-band top and 0.76 eV below the conduction-band bottom. That isn't among the levels above, since the state at a charge of +1 misses being stable by 0.16 eV where it comes nearest. In that state the electron traps itself. 44% of its orbital is on one In, with 10% on one Cl and 25% in all on three As nearby. The In's 3 bonds to As, of 2.56 Å, lengthen by between 0.07 and 0.09 Å, and its bond to Cl, of 2.93 Å, lengthens by 0.13 Å. The In moves 0.25 Å relative to those neighbours.", "With the Fermi level at the valence-band top, the formation energy is 1.64 eV at a charge of +1. By these runs that charge is never stable.", "Cl₂ is taken as no richer than at 1000 K and 1 bar, and all else is at 0 K.", "At a charge of −1, where it isn't stable, the last carriers may be the band's own, which only so small a cell holds near the defect.", "The chemical potentials rest on energies at 0 K in r²SCAN, by our DFT code, of the elements, the host and any competing phases, each relaxed within its symmetry and searched for lower magnetic states in small cells. Those phases were picked from lists of known and predicted crystals by earlier calculations and learned potentials' estimates, so one may have been missed. Unmeasured cells that seem to be only the host with a little of the guest weren't counted."], "on HSE06": ["Our DFT code then relaxed the perfect cell and six of the defect's structures in HSE06, on the same lattice. The perfect cell's atoms moved by up to 0.01 Å, which gained 0.00 eV, and the defect's structures were given the same moves beforehand. The valence-band top and the gap of 2.15 eV are HSE06's by our DFT code for the crystal's own cell, whose atoms were relaxed likewise, but on a k-mesh and with its symmetry kept. That hardly changed the gap.", "At each structure's end our DFT code searched for a lower electronic state, with the net spin free. The atoms were held in that search, so it can miss a state that is lower only once they have moved. For the states that count it found none more than 0.03 eV lower.", "With r²SCAN, VASP also relaxed the states that are stable or nearly so in a larger supercell, of 96 atoms whose images lie 14.2 Å apart, and corrected them likewise. That changed their energies by 0.00 eV at +2, −0.07 eV at +1, +0.05 eV at 0, −0.04 eV at −1 and +0.21 eV at −2. HSE06 wasn't run in that cell, and its energies at those charges are given the same changes. Any other charge takes the change of the nearest one that was repeated without a trapped carrier. Where its own electron is spread and not trapped, that state takes the change of the one without it.", "As the Fermi level rises through the gap, the defect's charge goes from +2 to 0. (+2/0) lies 1.24 eV above the valence-band top and 0.92 eV below the conduction-band bottom. It takes more than one electron at once (negative U), and there the charge +1 lies 0.25 eV higher. No negative state was found to be stable in the gap (though the crossing (0/−1) lies only 0.10 eV inside the conduction band).", "Counting from the valence-band top, the study from r²SCAN's energies, in the same gap, has (+2/0) at 1.22 eV.", "At a charge of +2, it has 3 Al at 2.56 to 2.99 Å and 1 In at 2.95 Å, where As had 3 Al at 2.47 Å and 1 In at 2.60 Å. At a charge of 0, it has 2 Al at 2.35 Å and 1 In at 2.98 Å, where As had 3 Al at 2.47 Å and 1 In at 2.60 Å (of which 1 Al is now 3.36 Å away), and lies 1.1 Å off the site, and one In atom has moved 0.9 Å off its site.", "At a charge of −2 it can rearrange, but the best such structure that was found misses being stable by 0.28 eV where it comes nearest: it has 1 Al at 2.13 Å and 1 In at 2.81 Å, where As had 3 Al at 2.47 Å and 1 In at 2.60 Å (of which 2 Al are now 2.94 to 3.02 Å away), and lies 1.2 Å off the site, and one In atom has moved 1.2 Å towards the defect's site.", "The defect's own relaxation in HSE06 gained 0.01 eV at +2, 0.01 eV at +1, 0.01 eV at 0, 0.01 eV at −1 and 0.02 eV at −2.", "The following capture's numbers are only for information, and aren't settled, since one of its two states isn't counted as stable. Of that relaxation, 0.03 eV is the correction for the cell's size, mostly for the ions' polarisation beyond it. The motion and its forces are only those within the cell. By the forces that set off that motion, the phonons' mean energy is 10 meV, and so the Huang–Rhys factor is 111. That makes the band 0.24 eV wide at half its height in the cold, and 0.56 eV at 300 K. The two states' parabolas cross 0.00 eV up, which is the classical barrier to capture without light. Any error in HSE06's gap passes into these energies. That isn't among the levels above, since the state at a charge of +1 misses being stable by 0.25 eV where it comes nearest. In that state, with one unpaired electron and 35% of the atoms' spin on one Al, it has 2 Al at 2.43 Å and 1 In at 2.95 Å, where As had 3 Al at 2.47 Å and 1 In at 2.60 Å (of which 1 Al is now 3.17 Å away), and lies 0.6 Å off the site."], "on DD-RSH-CAM": ["Our DFT code then relaxed the perfect cell and six of the defect's structures in DD-RSH-CAM, on the same lattice. The perfect cell's atoms hardly moved. The valence-band top and the gap of 2.26 eV are DD-RSH-CAM's by our DFT code for the crystal's own cell, whose atoms were relaxed likewise, but on a k-mesh and with its symmetry kept. That hardly changed the gap. DD-RSH-CAM's share of exact exchange falls from 100% at short range to 11% at long range, which is the inverse of the crystal's electronic permittivity, and is half way between at 0.4 Å.", "At each structure's end our DFT code searched for a lower electronic state, with the net spin free. The atoms were held in that search, so it can miss a state that is lower only once they have moved. For the states that count it found none more than 0.03 eV lower.", "With r²SCAN, VASP also relaxed the states that are stable or nearly so in a larger supercell, of 96 atoms whose images lie 14.2 Å apart, and corrected them likewise. That changed their energies by 0.00 eV at +2, −0.07 eV at +1, +0.05 eV at 0, −0.04 eV at −1 and +0.21 eV at −2. DD-RSH-CAM wasn't run in that cell, and its energies at those charges are given the same changes. Any other charge takes the change of the nearest one that was repeated without a trapped carrier. Where its own electron is spread and not trapped, that state takes the change of the one without it.", "As the Fermi level rises through the gap, the defect's charge goes from +2 to 0. (+2/0) lies 1.27 eV above the valence-band top and 0.99 eV below the conduction-band bottom. It takes more than one electron at once (negative U), and there the charge +1 lies 0.24 eV higher. No negative state was found to be stable in the gap (though the crossing (0/−1) lies only 0.05 eV inside the conduction band).", "Counting from the valence-band top, the study from r²SCAN's energies, in HSE06's gap of 2.2 eV, has (+2/0) at 1.22 eV. That puts (+2/0) 0.93 eV below HSE06's conduction-band bottom.", "At a charge of +2, it has 3 Al at 2.55 to 2.98 Å and 1 In at 2.93 Å, where As had 3 Al at 2.47 Å and 1 In at 2.61 Å. At a charge of 0, it has 2 Al at 2.34 Å and 1 In at 2.96 Å, where As had 3 Al at 2.47 Å and 1 In at 2.61 Å (of which 1 Al is now 3.36 Å away), and lies 1.1 Å off the site, and one In atom has moved 0.9 Å off its site.", "At a charge of −2 it can rearrange, but the best such structure that was found misses being stable by 0.16 eV where it comes nearest: it has 1 Al at 2.13 Å and 1 In at 2.80 Å, where As had 3 Al at 2.47 Å and 1 In at 2.61 Å (of which 2 Al are now 2.94 to 3.02 Å away), and lies 1.1 Å off the site, and one In atom has moved 1.2 Å towards the defect's site.", "The defect's own relaxation in DD-RSH-CAM gained 0.00 eV at +2, 0.01 eV at +1, 0.01 eV at 0, 0.01 eV at −1 and 0.02 eV at −2.", "The following capture's numbers are only for information, and aren't settled, since one of its two states isn't counted as stable. Of that relaxation, 0.03 eV is the correction for the cell's size, mostly for the ions' polarisation beyond it. The motion and its forces are only those within the cell. By the forces that set off that motion, the phonons' mean energy is 9 meV, and so the Huang–Rhys factor is 109. That makes the band 0.23 eV wide at half its height in the cold, and 0.54 eV at 300 K. The two states' parabolas cross 0.01 eV up, which is the classical barrier to capture without light. Any error in DD-RSH-CAM's gap passes into these energies. That isn't among the levels above, since the state at a charge of +1 misses being stable by 0.24 eV where it comes nearest. In that state, with one unpaired electron and 33% of the atoms' spin on one Al, it has 2 Al at 2.42 Å and 1 In at 2.93 Å, where As had 3 Al at 2.47 Å and 1 In at 2.61 Å (of which 1 Al is now 3.16 Å away), and lies 0.6 Å off the site."]}, "run_times": ["HSE06 single point, with a search for lower states, in our DFT code, 2 runs (48 atoms): 105 to 164 s each on 8 vCPUs (AMD EPYC, Intel Xeon).", "HSE06 relaxation, with a search for lower states, in our DFT code, 7 runs (48 atoms): 103 to 1,078 s each on 8 vCPUs (AMD EPYC, Intel Xeon).", "HSE06 band edges of the host in our DFT code, 2 runs (8 atoms): 9 to 19 s each on 16 vCPUs (AMD EPYC, Intel Xeon).", "HSE06 relaxation of the host's own cell in our DFT code (8 atoms): 13 s on 8 vCPUs (AMD EPYC).", "DD-RSH-CAM single point, with a search for lower states, in our DFT code, 2 runs (48 atoms): 259 to 295 s each on 8 vCPUs (Intel Xeon).", "DD-RSH-CAM relaxation, with a search for lower states, in our DFT code, 7 runs (48 atoms): 132 to 560 s each on 8 vCPUs (AMD EPYC, Intel Xeon).", "DD-RSH-CAM band edges of the host in our DFT code, 2 runs (8 atoms): 11 to 12 s each on 16 vCPUs (AMD EPYC).", "DD-RSH-CAM relaxation of the host's own cell in our DFT code (8 atoms): 19 s on 8 vCPUs (AMD EPYC).", "HSE06 single point of a reference in our DFT code, 2 runs (2 atoms): 5 to 54 s each on 8 vCPUs (AMD EPYC).", "r²SCAN single point, with a search for lower states, in our DFT code, 3 runs (48 atoms): 37 to 86 s each on 8 vCPUs (AMD EPYC, Intel Xeon).", "r²SCAN single point of a reference in our DFT code, 2 runs (2 atoms): 3 to 5 s each on 8 vCPUs (AMD EPYC).", "G₀W₀ of the host in our DFT code (8 atoms): 47 s on 16 vCPUs (Intel Xeon).", "G₀W₀ of a doped supercell in our DFT code, 2 runs (48 atoms): 61 to 65 s each on 16 vCPUs (AMD EPYC)."]}